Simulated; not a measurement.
{"series": "XPS shifts: pairs of H in oxygen vacancies in amorphous In–Ga–Zn oxides with In:Zn = 1:1", "what_changes": "Ga's share of the cations, and the rate of cooling where the members' names differ in it", "about": "These values are gathered from the members' own records, and the series may have further members that aren't given here. A pair of members is compared in the methods that have both. The methods disagree on it if two put it in opposite orders, each by more than any stated margin, and it's otherwise too close to tell if one is within that margin. Signs are counted likewise. A percentage is null where the mean size is within the margin. Agreement between methods doesn't show that they're right.", "quantities": [{"quantity": "the mean over a film of the In 3d shift of the nearest metal to an H on metal at charge +2, with the hole, in eV", "methods_and_checks": ["Plane-wave PAW DFT in VASP 6.6.1, with the potentials In_d, Ga_d_GW, Zn, O and H, at 450 eV, in a periodic amorphous cell of about 72 metal atoms, made self-consistent at the one k-point (¼, ¼, ¼). Each run begins with a rough one in PBEsol, which in a charged cell gives a BRMIX warning, as it starts from neutral atoms. Every run is a single point at a structure that r²SCAN relaxed in our DFT code, in a cell that a learned potential had quenched. A defect's structure is a minimum from a search about one site. It needn't be the lowest there, nor its charge the stable one. The cell has one defect for about 100 O, and a uniform background cancels any charge. Its O are matched to the perfect film's by the least movement, which also names any vacant site, and a distance from the defect is from the nearest of that site and its H. r²SCAN and LAK are meta-GGAs, and HSE06 is a screened hybrid. A shift is a core electron's binding energy, as XPS sees it, less its element's mean in the perfect cell. An initial-state shift has no hole, and is that of the depth of r²SCAN's 1s level, for the metals too. A shift with the hole comes from the cost in total energy of taking an electron from one atom's O 1s, In 3d, Ga 2p or Zn 2p shell and out of the cell, while the valence electrons relax, without spin, and the atoms and the other core electrons are held. That cost less the 1s level's depth is set against its mean over eight O, or two atoms of that metal, drawn at random from the perfect cell, and the difference is added to the initial-state shift. A defect's cell is aligned with the perfect one on the levels of the half of the atoms that lie furthest from the defect. The atoms described are any hydroxyl's O, the nearest metal to any H on metal and, where electrons are trapped, the nearby metal or pair of metals whose spheres gain most s electrons in r²SCAN. Beside an H, those must also match the metals that hold the electrons in our DFT code. If that leaves no O or no metal, the most changed one is added, which is that within 4 Å whose 1s level the defect moves most, up or down. In, Ga and Zn count as bonded to O within 2.65, 2.35 and 2.5 Å, and to H within 2.45, 2.2 and 2.25, and H to O within 1.3. An initial-state shift can have the wrong sign beside a defect: in our first 450 or so defects, r²SCAN's hole added 0.4 to 1.0 eV at a hydroxyl, and took 0.3 to 1.0 eV from a metal with trapped electrons, 0.2 ± 0.1 from a hydride's metal and 0.1 ± 0.2 from an O beside a vacancy. Beside a charged defect that was alone, with no free carriers, the shifts would be roughly 0.2 eV higher for each positive charge and lower for each negative one, which can be 100% of them, and that isn't added. The few drawn atoms leave the zero of the shifts with a hole unsure by about 0.04 eV, or 8% of a shift of 0.5 eV. In five defects' cells, a cutoff of 600 eV or four k-points moved r²SCAN's shifts by at most 0.01 eV, or 2% of their mean size. Between gases, such shifts were within about 5% of those of PySCF with all electrons, though each metal had only two or three gases. No larger cell was tried, and no second code has repeated a film. Against hydroxyls' measured O 1s shifts in eight crystalline hydroxides and oxyhydroxides, r²SCAN's were 14% (0.16 eV) off on average, mostly too small, which passes our bar of 25%. LAK's and HSE06's were 12% off. In amorphous InGaZnO₄, ZnGa₂O₄ and ZnAl₂O₄, seven separations of O 1s from a metal's line, less the same in that metal's own oxide, were 92% (0.23 eV) off in r²SCAN, which misses that bar, though the sources themselves scatter by 0.1 to 0.3 eV. The shifts of metal–metal bonds in GaSe and InSe had the right sign and were 33% too small, but are too few for a test. No shift at a vacancy or a hydride was checked. Sites with no such form, which can be most of them, give no value. Two sites that lead to one form count once, and a quantity is over those that have it in all its methods. The methods share their atoms, so they can agree on a difference that is only the sample's scatter."], "members": [{"member": "In:Ga:Zn = 1:0:1, cooled at 10 K/ps", "note": "Over 4 values, with a standard error of about 0.11. In 1, the form leaves a lasting rearrangement of the film.", "r²SCAN": 0.23, "LAK": 0.24, "HSE06": 0.24}, {"member": "In:Ga:Zn = 1:1:1, cooled at 10 K/ps", "note": "Over 4 values, with a standard error of about 0.13. In 1, the form relaxes to another structure in HSE06.", "r²SCAN": 0.28, "LAK": 0.27, "HSE06": 0.28}], "agreement": {"margin": 0.18, "all methods": {"on_each_member's_sign": {"agree": 2, "disagree": 0}, "on_each_pair's_order": {"agree": 0, "disagree": 0, "too_close_to_tell": 1}}, "LAK against r²SCAN": {"on_each_member's_sign": {"agree": 2, "disagree": 0}, "on_each_pair's_order": {"agree": 0, "disagree": 0, "too_close_to_tell": 1}, "mean_difference": 0.0, "mean_absolute_difference_as_percent_of_the_mean_size": 3.9, "mean_absolute_difference_in_changes_between_members_as_percent_of_their_mean_size": null}, "HSE06 against r²SCAN": {"on_each_member's_sign": {"agree": 2, "disagree": 0}, "on_each_pair's_order": {"agree": 0, "disagree": 0, "too_close_to_tell": 1}, "mean_difference": 0.005, "mean_absolute_difference_as_percent_of_the_mean_size": 2.0, "mean_absolute_difference_in_changes_between_members_as_percent_of_their_mean_size": null}}}, {"quantity": "the mean over a film of the In 3d shift of the nearest metal to an H on metal at charge 0, with the hole, in eV", "methods_and_checks": ["Plane-wave PAW DFT in VASP 6.6.1, with the potentials In_d, Ga_d_GW, Zn, O and H, at 450 eV, in a periodic amorphous cell of about 72 metal atoms, made self-consistent at the one k-point (¼, ¼, ¼). Each run begins with a rough one in PBEsol, which in a charged cell gives a BRMIX warning, as it starts from neutral atoms. Every run is a single point at a structure that r²SCAN relaxed in our DFT code, in a cell that a learned potential had quenched. A defect's structure is a minimum from a search about one site. It needn't be the lowest there, nor its charge the stable one. The cell has one defect for about 100 O, and a uniform background cancels any charge. Its O are matched to the perfect film's by the least movement, which also names any vacant site, and a distance from the defect is from the nearest of that site and its H. r²SCAN and LAK are meta-GGAs, and HSE06 is a screened hybrid. A shift is a core electron's binding energy, as XPS sees it, less its element's mean in the perfect cell. An initial-state shift has no hole, and is that of the depth of r²SCAN's 1s level, for the metals too. A shift with the hole comes from the cost in total energy of taking an electron from one atom's O 1s, In 3d, Ga 2p or Zn 2p shell and out of the cell, while the valence electrons relax, without spin, and the atoms and the other core electrons are held. That cost less the 1s level's depth is set against its mean over eight O, or two atoms of that metal, drawn at random from the perfect cell, and the difference is added to the initial-state shift. A defect's cell is aligned with the perfect one on the levels of the half of the atoms that lie furthest from the defect. The atoms described are any hydroxyl's O, the nearest metal to any H on metal and, where electrons are trapped, the nearby metal or pair of metals whose spheres gain most s electrons in r²SCAN. Beside an H, those must also match the metals that hold the electrons in our DFT code. If that leaves no O or no metal, the most changed one is added, which is that within 4 Å whose 1s level the defect moves most, up or down. In, Ga and Zn count as bonded to O within 2.65, 2.35 and 2.5 Å, and to H within 2.45, 2.2 and 2.25, and H to O within 1.3. An initial-state shift can have the wrong sign beside a defect: in our first 450 or so defects, r²SCAN's hole added 0.4 to 1.0 eV at a hydroxyl, and took 0.3 to 1.0 eV from a metal with trapped electrons, 0.2 ± 0.1 from a hydride's metal and 0.1 ± 0.2 from an O beside a vacancy. Beside a charged defect that was alone, with no free carriers, the shifts would be roughly 0.2 eV higher for each positive charge and lower for each negative one, which can be 100% of them, and that isn't added. The few drawn atoms leave the zero of the shifts with a hole unsure by about 0.04 eV, or 8% of a shift of 0.5 eV. In five defects' cells, a cutoff of 600 eV or four k-points moved r²SCAN's shifts by at most 0.01 eV, or 2% of their mean size. Between gases, such shifts were within about 5% of those of PySCF with all electrons, though each metal had only two or three gases. No larger cell was tried, and no second code has repeated a film. Against hydroxyls' measured O 1s shifts in eight crystalline hydroxides and oxyhydroxides, r²SCAN's were 14% (0.16 eV) off on average, mostly too small, which passes our bar of 25%. LAK's and HSE06's were 12% off. In amorphous InGaZnO₄, ZnGa₂O₄ and ZnAl₂O₄, seven separations of O 1s from a metal's line, less the same in that metal's own oxide, were 92% (0.23 eV) off in r²SCAN, which misses that bar, though the sources themselves scatter by 0.1 to 0.3 eV. The shifts of metal–metal bonds in GaSe and InSe had the right sign and were 33% too small, but are too few for a test. No shift at a vacancy or a hydride was checked. Sites with no such form, which can be most of them, give no value. Two sites that lead to one form count once, and a quantity is over those that have it in all its methods. The methods share their atoms, so they can agree on a difference that is only the sample's scatter."], "members": [{"member": "In:Ga:Zn = 1:0:1, cooled at 10 K/ps", "note": "Over 8 values, with a standard error of about 0.04. In 4, the form leaves a lasting rearrangement of the film. In 1, the form relaxes to another structure in HSE06.", "r²SCAN": -0.01, "LAK": 0.0, "HSE06": -0.02}, {"member": "In:Ga:Zn = 2:1:2, cooled at 10 K/ps", "note": "Over 7 values, with a standard error of about 0.06. In 2, the form leaves a lasting rearrangement of the film.", "r²SCAN": -0.08, "LAK": -0.09, "HSE06": -0.1}, {"member": "In:Ga:Zn = 1:1:1, cooled at 10 K/ps", "note": "Over 8 values, with a standard error of about 0.06. In 4, the form leaves a lasting rearrangement of the film.", "r²SCAN": 0.04, "LAK": 0.04, "HSE06": 0.02}], "agreement": {"margin": 0.09, "all methods": {"on_each_member's_sign": {"agree": 0, "disagree": 0, "too_close_to_tell": 3}, "on_each_pair's_order": {"agree": 1, "disagree": 0, "too_close_to_tell": 2}}, "LAK against r²SCAN": {"on_each_member's_sign": {"agree": 0, "disagree": 0, "too_close_to_tell": 3}, "on_each_pair's_order": {"agree": 1, "disagree": 0, "too_close_to_tell": 2}, "mean_difference": 0.0, "mean_absolute_difference_as_percent_of_the_mean_size": null, "mean_absolute_difference_in_changes_between_members_as_percent_of_their_mean_size": null}, "HSE06 against r²SCAN": {"on_each_member's_sign": {"agree": 0, "disagree": 0, "too_close_to_tell": 3}, "on_each_pair's_order": {"agree": 1, "disagree": 0, "too_close_to_tell": 2}, "mean_difference": -0.0167, "mean_absolute_difference_as_percent_of_the_mean_size": null, "mean_absolute_difference_in_changes_between_members_as_percent_of_their_mean_size": null}}}, {"quantity": "the mean over a film of the O 1s shift of a hydroxyl's O at charge +2, with the hole, in eV", "methods_and_checks": ["Plane-wave PAW DFT in VASP 6.6.1, with the potentials In_d, Ga_d_GW, Zn, O and H, at 450 eV, in a periodic amorphous cell of about 72 metal atoms, made self-consistent at the one k-point (¼, ¼, ¼). Each run begins with a rough one in PBEsol, which in a charged cell gives a BRMIX warning, as it starts from neutral atoms. Every run is a single point at a structure that r²SCAN relaxed in our DFT code, in a cell that a learned potential had quenched. A defect's structure is a minimum from a search about one site. It needn't be the lowest there, nor its charge the stable one. The cell has one defect for about 100 O, and a uniform background cancels any charge. Its O are matched to the perfect film's by the least movement, which also names any vacant site, and a distance from the defect is from the nearest of that site and its H. r²SCAN and LAK are meta-GGAs, and HSE06 is a screened hybrid. A shift is a core electron's binding energy, as XPS sees it, less its element's mean in the perfect cell. An initial-state shift has no hole, and is that of the depth of r²SCAN's 1s level, for the metals too. A shift with the hole comes from the cost in total energy of taking an electron from one atom's O 1s, In 3d, Ga 2p or Zn 2p shell and out of the cell, while the valence electrons relax, without spin, and the atoms and the other core electrons are held. That cost less the 1s level's depth is set against its mean over eight O, or two atoms of that metal, drawn at random from the perfect cell, and the difference is added to the initial-state shift. A defect's cell is aligned with the perfect one on the levels of the half of the atoms that lie furthest from the defect. The atoms described are any hydroxyl's O, the nearest metal to any H on metal and, where electrons are trapped, the nearby metal or pair of metals whose spheres gain most s electrons in r²SCAN. Beside an H, those must also match the metals that hold the electrons in our DFT code. If that leaves no O or no metal, the most changed one is added, which is that within 4 Å whose 1s level the defect moves most, up or down. In, Ga and Zn count as bonded to O within 2.65, 2.35 and 2.5 Å, and to H within 2.45, 2.2 and 2.25, and H to O within 1.3. An initial-state shift can have the wrong sign beside a defect: in our first 450 or so defects, r²SCAN's hole added 0.4 to 1.0 eV at a hydroxyl, and took 0.3 to 1.0 eV from a metal with trapped electrons, 0.2 ± 0.1 from a hydride's metal and 0.1 ± 0.2 from an O beside a vacancy. Beside a charged defect that was alone, with no free carriers, the shifts would be roughly 0.2 eV higher for each positive charge and lower for each negative one, which can be 100% of them, and that isn't added. The few drawn atoms leave the zero of the shifts with a hole unsure by about 0.04 eV, or 8% of a shift of 0.5 eV. In five defects' cells, a cutoff of 600 eV or four k-points moved r²SCAN's shifts by at most 0.01 eV, or 2% of their mean size. Between gases, such shifts were within about 5% of those of PySCF with all electrons, though each metal had only two or three gases. No larger cell was tried, and no second code has repeated a film. Against hydroxyls' measured O 1s shifts in eight crystalline hydroxides and oxyhydroxides, r²SCAN's were 14% (0.16 eV) off on average, mostly too small, which passes our bar of 25%. LAK's and HSE06's were 12% off. In amorphous InGaZnO₄, ZnGa₂O₄ and ZnAl₂O₄, seven separations of O 1s from a metal's line, less the same in that metal's own oxide, were 92% (0.23 eV) off in r²SCAN, which misses that bar, though the sources themselves scatter by 0.1 to 0.3 eV. The shifts of metal–metal bonds in GaSe and InSe had the right sign and were 33% too small, but are too few for a test. No shift at a vacancy or a hydride was checked. Sites with no such form, which can be most of them, give no value. Two sites that lead to one form count once, and a quantity is over those that have it in all its methods. The methods share their atoms, so they can agree on a difference that is only the sample's scatter."], "members": [{"member": "In:Ga:Zn = 1:0:1, cooled at 10 K/ps", "note": "Over 7 values, with a standard error of about 0.08. In 1, the form relaxes to another structure in HSE06. In 1, the form leaves a lasting rearrangement of the film.", "r²SCAN": 1.5, "LAK": 1.66, "HSE06": 1.53}, {"member": "In:Ga:Zn = 2:1:2, cooled at 10 K/ps", "note": "Over 7 values, with a standard error of about 0.12. In 2, the form relaxes to another structure in HSE06. In 1, the form leaves a lasting rearrangement of the film.", "r²SCAN": 1.48, "LAK": 1.62, "HSE06": 1.51}, {"member": "In:Ga:Zn = 1:1:1, cooled at 10 K/ps", "note": "Over 15 values, with a standard error of about 0.12. In 2, the form leaves a lasting rearrangement of the film. In 1, the form relaxes to another structure in HSE06.", "r²SCAN": 1.43, "LAK": 1.55, "HSE06": 1.44}, {"member": "In:Ga:Zn = 1:2:1, cooled at 10 K/ps", "note": "Over 8 values, with a standard error of about 0.15. In 2, the form leaves a lasting rearrangement of the film.", "r²SCAN": 1.47, "LAK": 1.6, "HSE06": 1.49}, {"member": "In:Ga:Zn = 1:4:1, cooled at 10 K/ps", "note": "Over 9 values, with a standard error of about 0.12. In 1, the form lies over another that a wider search found at its site. In 1, the form leaves a lasting rearrangement of the film. In 1, the form relaxes to another structure in HSE06.", "r²SCAN": 1.41, "LAK": 1.54, "HSE06": 1.42}], "agreement": {"margin": 0.21, "all methods": {"on_each_member's_sign": {"agree": 5, "disagree": 0}, "on_each_pair's_order": {"agree": 0, "disagree": 0, "too_close_to_tell": 10}}, "LAK against r²SCAN": {"on_each_member's_sign": {"agree": 5, "disagree": 0}, "on_each_pair's_order": {"agree": 0, "disagree": 0, "too_close_to_tell": 10}, "mean_difference": 0.136, "mean_absolute_difference_as_percent_of_the_mean_size": 9.3, "mean_absolute_difference_in_changes_between_members_as_percent_of_their_mean_size": null}, "HSE06 against r²SCAN": {"on_each_member's_sign": {"agree": 5, "disagree": 0}, "on_each_pair's_order": {"agree": 0, "disagree": 0, "too_close_to_tell": 10}, "mean_difference": 0.02, "mean_absolute_difference_as_percent_of_the_mean_size": 1.4, "mean_absolute_difference_in_changes_between_members_as_percent_of_their_mean_size": null}}}, {"quantity": "the mean over a film of the O 1s shift of the most changed O within 4 Å at charge 0, with the hole, in eV", "methods_and_checks": ["Plane-wave PAW DFT in VASP 6.6.1, with the potentials In_d, Ga_d_GW, Zn, O and H, at 450 eV, in a periodic amorphous cell of about 72 metal atoms, made self-consistent at the one k-point (¼, ¼, ¼). Each run begins with a rough one in PBEsol, which in a charged cell gives a BRMIX warning, as it starts from neutral atoms. Every run is a single point at a structure that r²SCAN relaxed in our DFT code, in a cell that a learned potential had quenched. A defect's structure is a minimum from a search about one site. It needn't be the lowest there, nor its charge the stable one. The cell has one defect for about 100 O, and a uniform background cancels any charge. Its O are matched to the perfect film's by the least movement, which also names any vacant site, and a distance from the defect is from the nearest of that site and its H. r²SCAN and LAK are meta-GGAs, and HSE06 is a screened hybrid. A shift is a core electron's binding energy, as XPS sees it, less its element's mean in the perfect cell. An initial-state shift has no hole, and is that of the depth of r²SCAN's 1s level, for the metals too. A shift with the hole comes from the cost in total energy of taking an electron from one atom's O 1s, In 3d, Ga 2p or Zn 2p shell and out of the cell, while the valence electrons relax, without spin, and the atoms and the other core electrons are held. That cost less the 1s level's depth is set against its mean over eight O, or two atoms of that metal, drawn at random from the perfect cell, and the difference is added to the initial-state shift. A defect's cell is aligned with the perfect one on the levels of the half of the atoms that lie furthest from the defect. The atoms described are any hydroxyl's O, the nearest metal to any H on metal and, where electrons are trapped, the nearby metal or pair of metals whose spheres gain most s electrons in r²SCAN. Beside an H, those must also match the metals that hold the electrons in our DFT code. If that leaves no O or no metal, the most changed one is added, which is that within 4 Å whose 1s level the defect moves most, up or down. In, Ga and Zn count as bonded to O within 2.65, 2.35 and 2.5 Å, and to H within 2.45, 2.2 and 2.25, and H to O within 1.3. An initial-state shift can have the wrong sign beside a defect: in our first 450 or so defects, r²SCAN's hole added 0.4 to 1.0 eV at a hydroxyl, and took 0.3 to 1.0 eV from a metal with trapped electrons, 0.2 ± 0.1 from a hydride's metal and 0.1 ± 0.2 from an O beside a vacancy. Beside a charged defect that was alone, with no free carriers, the shifts would be roughly 0.2 eV higher for each positive charge and lower for each negative one, which can be 100% of them, and that isn't added. The few drawn atoms leave the zero of the shifts with a hole unsure by about 0.04 eV, or 8% of a shift of 0.5 eV. In five defects' cells, a cutoff of 600 eV or four k-points moved r²SCAN's shifts by at most 0.01 eV, or 2% of their mean size. Between gases, such shifts were within about 5% of those of PySCF with all electrons, though each metal had only two or three gases. No larger cell was tried, and no second code has repeated a film. Against hydroxyls' measured O 1s shifts in eight crystalline hydroxides and oxyhydroxides, r²SCAN's were 14% (0.16 eV) off on average, mostly too small, which passes our bar of 25%. LAK's and HSE06's were 12% off. In amorphous InGaZnO₄, ZnGa₂O₄ and ZnAl₂O₄, seven separations of O 1s from a metal's line, less the same in that metal's own oxide, were 92% (0.23 eV) off in r²SCAN, which misses that bar, though the sources themselves scatter by 0.1 to 0.3 eV. The shifts of metal–metal bonds in GaSe and InSe had the right sign and were 33% too small, but are too few for a test. No shift at a vacancy or a hydride was checked. Sites with no such form, which can be most of them, give no value. Two sites that lead to one form count once, and a quantity is over those that have it in all its methods. The methods share their atoms, so they can agree on a difference that is only the sample's scatter."], "members": [{"member": "In:Ga:Zn = 1:0:1, cooled at 10 K/ps", "note": "Over 7 values, with a standard error of about 0.08. In 3, the form leaves a lasting rearrangement of the film. In 1, the form relaxes to another structure in HSE06.", "r²SCAN": 0.01, "LAK": 0.01, "HSE06": 0.01}, {"member": "In:Ga:Zn = 2:1:2, cooled at 10 K/ps", "note": "Over 7 values, with a standard error of about 0.19. In 3, the form leaves a lasting rearrangement of the film.", "r²SCAN": -0.07, "LAK": -0.07, "HSE06": -0.07}, {"member": "In:Ga:Zn = 1:1:1, cooled at 10 K/ps", "note": "Over 15 values, with a standard error of about 0.15. In 6, the form leaves a lasting rearrangement of the film. In 1, the form relaxes to another structure in HSE06.", "r²SCAN": -0.14, "LAK": -0.14, "HSE06": -0.15}, {"member": "In:Ga:Zn = 1:2:1, cooled at 10 K/ps", "note": "Over 8 values, with a standard error of about 0.14. In 3, the form leaves a lasting rearrangement of the film.", "r²SCAN": -0.34, "LAK": -0.34, "HSE06": -0.35}, {"member": "In:Ga:Zn = 1:4:1, cooled at 10 K/ps", "note": "Over 8 values, with a standard error of about 0.20. In 3, the form leaves a lasting rearrangement of the film.", "r²SCAN": 0.13, "LAK": 0.12, "HSE06": 0.13}], "agreement": {"margin": 0.28, "all methods": {"on_each_member's_sign": {"agree": 1, "disagree": 0, "too_close_to_tell": 4}, "on_each_pair's_order": {"agree": 2, "disagree": 0, "too_close_to_tell": 8}}, "LAK against r²SCAN": {"on_each_member's_sign": {"agree": 1, "disagree": 0, "too_close_to_tell": 4}, "on_each_pair's_order": {"agree": 2, "disagree": 0, "too_close_to_tell": 8}, "mean_difference": -0.002, "mean_absolute_difference_as_percent_of_the_mean_size": null, "mean_absolute_difference_in_changes_between_members_as_percent_of_their_mean_size": null}, "HSE06 against r²SCAN": {"on_each_member's_sign": {"agree": 1, "disagree": 0, "too_close_to_tell": 4}, "on_each_pair's_order": {"agree": 2, "disagree": 0, "too_close_to_tell": 8}, "mean_difference": -0.004, "mean_absolute_difference_as_percent_of_the_mean_size": null, "mean_absolute_difference_in_changes_between_members_as_percent_of_their_mean_size": null}}}, {"quantity": "the mean over a film of the Zn 2p shift of the nearest metal to an H on metal at charge 0, with the hole, in eV", "methods_and_checks": ["Plane-wave PAW DFT in VASP 6.6.1, with the potentials In_d, Ga_d_GW, Zn, O and H, at 450 eV, in a periodic amorphous cell of about 72 metal atoms, made self-consistent at the one k-point (¼, ¼, ¼). Each run begins with a rough one in PBEsol, which in a charged cell gives a BRMIX warning, as it starts from neutral atoms. Every run is a single point at a structure that r²SCAN relaxed in our DFT code, in a cell that a learned potential had quenched. A defect's structure is a minimum from a search about one site. It needn't be the lowest there, nor its charge the stable one. The cell has one defect for about 100 O, and a uniform background cancels any charge. Its O are matched to the perfect film's by the least movement, which also names any vacant site, and a distance from the defect is from the nearest of that site and its H. r²SCAN and LAK are meta-GGAs, and HSE06 is a screened hybrid. A shift is a core electron's binding energy, as XPS sees it, less its element's mean in the perfect cell. An initial-state shift has no hole, and is that of the depth of r²SCAN's 1s level, for the metals too. A shift with the hole comes from the cost in total energy of taking an electron from one atom's O 1s, In 3d, Ga 2p or Zn 2p shell and out of the cell, while the valence electrons relax, without spin, and the atoms and the other core electrons are held. That cost less the 1s level's depth is set against its mean over eight O, or two atoms of that metal, drawn at random from the perfect cell, and the difference is added to the initial-state shift. A defect's cell is aligned with the perfect one on the levels of the half of the atoms that lie furthest from the defect. The atoms described are any hydroxyl's O, the nearest metal to any H on metal and, where electrons are trapped, the nearby metal or pair of metals whose spheres gain most s electrons in r²SCAN. Beside an H, those must also match the metals that hold the electrons in our DFT code. If that leaves no O or no metal, the most changed one is added, which is that within 4 Å whose 1s level the defect moves most, up or down. In, Ga and Zn count as bonded to O within 2.65, 2.35 and 2.5 Å, and to H within 2.45, 2.2 and 2.25, and H to O within 1.3. An initial-state shift can have the wrong sign beside a defect: in our first 450 or so defects, r²SCAN's hole added 0.4 to 1.0 eV at a hydroxyl, and took 0.3 to 1.0 eV from a metal with trapped electrons, 0.2 ± 0.1 from a hydride's metal and 0.1 ± 0.2 from an O beside a vacancy. Beside a charged defect that was alone, with no free carriers, the shifts would be roughly 0.2 eV higher for each positive charge and lower for each negative one, which can be 100% of them, and that isn't added. The few drawn atoms leave the zero of the shifts with a hole unsure by about 0.04 eV, or 8% of a shift of 0.5 eV. In five defects' cells, a cutoff of 600 eV or four k-points moved r²SCAN's shifts by at most 0.01 eV, or 2% of their mean size. Between gases, such shifts were within about 5% of those of PySCF with all electrons, though each metal had only two or three gases. No larger cell was tried, and no second code has repeated a film. Against hydroxyls' measured O 1s shifts in eight crystalline hydroxides and oxyhydroxides, r²SCAN's were 14% (0.16 eV) off on average, mostly too small, which passes our bar of 25%. LAK's and HSE06's were 12% off. In amorphous InGaZnO₄, ZnGa₂O₄ and ZnAl₂O₄, seven separations of O 1s from a metal's line, less the same in that metal's own oxide, were 92% (0.23 eV) off in r²SCAN, which misses that bar, though the sources themselves scatter by 0.1 to 0.3 eV. The shifts of metal–metal bonds in GaSe and InSe had the right sign and were 33% too small, but are too few for a test. No shift at a vacancy or a hydride was checked. Sites with no such form, which can be most of them, give no value. Two sites that lead to one form count once, and a quantity is over those that have it in all its methods. The methods share their atoms, so they can agree on a difference that is only the sample's scatter."], "members": [{"member": "In:Ga:Zn = 1:0:1, cooled at 10 K/ps", "note": "Over 5 values, with a standard error of about 0.10. In 2, the form leaves a lasting rearrangement of the film. In 1, the form relaxes to another structure in HSE06.", "r²SCAN": 0.13, "LAK": 0.09, "HSE06": 0.1}, {"member": "In:Ga:Zn = 2:1:2, cooled at 10 K/ps", "note": "Over 4 values, with a standard error of about 0.20. In 3, the form leaves a lasting rearrangement of the film.", "r²SCAN": 0.39, "LAK": 0.36, "HSE06": 0.38}, {"member": "In:Ga:Zn = 1:1:1, cooled at 10 K/ps", "note": "Over 14 values, with a standard error of about 0.08. In 5, the form leaves a lasting rearrangement of the film. In 2, the form relaxes to another structure in HSE06.", "r²SCAN": 0.16, "LAK": 0.14, "HSE06": 0.15}, {"member": "In:Ga:Zn = 1:2:1, cooled at 10 K/ps", "note": "Over 4 values, with a standard error of about 0.21. In 2, the form leaves a lasting rearrangement of the film.", "r²SCAN": 0.13, "LAK": 0.11, "HSE06": 0.12}], "agreement": {"margin": 0.3, "all methods": {"on_each_member's_sign": {"agree": 1, "disagree": 0, "too_close_to_tell": 3}, "on_each_pair's_order": {"agree": 0, "disagree": 0, "too_close_to_tell": 6}}, "LAK against r²SCAN": {"on_each_member's_sign": {"agree": 1, "disagree": 0, "too_close_to_tell": 3}, "on_each_pair's_order": {"agree": 0, "disagree": 0, "too_close_to_tell": 6}, "mean_difference": -0.0275, "mean_absolute_difference_as_percent_of_the_mean_size": null, "mean_absolute_difference_in_changes_between_members_as_percent_of_their_mean_size": null}, "HSE06 against r²SCAN": {"on_each_member's_sign": {"agree": 1, "disagree": 0, "too_close_to_tell": 3}, "on_each_pair's_order": {"agree": 0, "disagree": 0, "too_close_to_tell": 6}, "mean_difference": -0.015, "mean_absolute_difference_as_percent_of_the_mean_size": null, "mean_absolute_difference_in_changes_between_members_as_percent_of_their_mean_size": null}}}, {"quantity": "the mean over a film of the change from the perfect film in the mean initial-state shift of the O other than a hydroxyl's within 4 Å of the defect at charge +2, in eV", "methods_and_checks": ["Plane-wave PAW DFT in VASP 6.6.1, with the potentials In_d, Ga_d_GW, Zn, O and H, at 450 eV, in a periodic amorphous cell of about 72 metal atoms, made self-consistent at the one k-point (¼, ¼, ¼). Each run begins with a rough one in PBEsol, which in a charged cell gives a BRMIX warning, as it starts from neutral atoms. Every run is a single point at a structure that r²SCAN relaxed in our DFT code, in a cell that a learned potential had quenched. A defect's structure is a minimum from a search about one site. It needn't be the lowest there, nor its charge the stable one. The cell has one defect for about 100 O, and a uniform background cancels any charge. Its O are matched to the perfect film's by the least movement, which also names any vacant site, and a distance from the defect is from the nearest of that site and its H. r²SCAN and LAK are meta-GGAs, and HSE06 is a screened hybrid. A shift is a core electron's binding energy, as XPS sees it, less its element's mean in the perfect cell. An initial-state shift has no hole, and is that of the depth of r²SCAN's 1s level, for the metals too. A shift with the hole comes from the cost in total energy of taking an electron from one atom's O 1s, In 3d, Ga 2p or Zn 2p shell and out of the cell, while the valence electrons relax, without spin, and the atoms and the other core electrons are held. That cost less the 1s level's depth is set against its mean over eight O, or two atoms of that metal, drawn at random from the perfect cell, and the difference is added to the initial-state shift. A defect's cell is aligned with the perfect one on the levels of the half of the atoms that lie furthest from the defect. The atoms described are any hydroxyl's O, the nearest metal to any H on metal and, where electrons are trapped, the nearby metal or pair of metals whose spheres gain most s electrons in r²SCAN. Beside an H, those must also match the metals that hold the electrons in our DFT code. If that leaves no O or no metal, the most changed one is added, which is that within 4 Å whose 1s level the defect moves most, up or down. In, Ga and Zn count as bonded to O within 2.65, 2.35 and 2.5 Å, and to H within 2.45, 2.2 and 2.25, and H to O within 1.3. An initial-state shift can have the wrong sign beside a defect: in our first 450 or so defects, r²SCAN's hole added 0.4 to 1.0 eV at a hydroxyl, and took 0.3 to 1.0 eV from a metal with trapped electrons, 0.2 ± 0.1 from a hydride's metal and 0.1 ± 0.2 from an O beside a vacancy. Beside a charged defect that was alone, with no free carriers, the shifts would be roughly 0.2 eV higher for each positive charge and lower for each negative one, which can be 100% of them, and that isn't added. The few drawn atoms leave the zero of the shifts with a hole unsure by about 0.04 eV, or 8% of a shift of 0.5 eV. In five defects' cells, a cutoff of 600 eV or four k-points moved r²SCAN's shifts by at most 0.01 eV, or 2% of their mean size. Between gases, such shifts were within about 5% of those of PySCF with all electrons, though each metal had only two or three gases. No larger cell was tried, and no second code has repeated a film. Against hydroxyls' measured O 1s shifts in eight crystalline hydroxides and oxyhydroxides, r²SCAN's were 14% (0.16 eV) off on average, mostly too small, which passes our bar of 25%. LAK's and HSE06's were 12% off. In amorphous InGaZnO₄, ZnGa₂O₄ and ZnAl₂O₄, seven separations of O 1s from a metal's line, less the same in that metal's own oxide, were 92% (0.23 eV) off in r²SCAN, which misses that bar, though the sources themselves scatter by 0.1 to 0.3 eV. The shifts of metal–metal bonds in GaSe and InSe had the right sign and were 33% too small, but are too few for a test. No shift at a vacancy or a hydride was checked. Sites with no such form, which can be most of them, give no value. Two sites that lead to one form count once, and a quantity is over those that have it in all its methods. The methods share their atoms, so they can agree on a difference that is only the sample's scatter."], "members": [{"member": "In:Ga:Zn = 1:0:1, cooled at 10 K/ps", "note": "Over 7 values, with a standard error of about 0.03. In 1, the form relaxes to another structure in HSE06. In 1, the form leaves a lasting rearrangement of the film.", "r²SCAN": 0.11}, {"member": "In:Ga:Zn = 2:1:2, cooled at 10 K/ps", "note": "Over 7 values, with a standard error of about 0.03. In 2, the form relaxes to another structure in HSE06. In 1, the form leaves a lasting rearrangement of the film.", "r²SCAN": 0.12}, {"member": "In:Ga:Zn = 1:1:1, cooled at 10 K/ps", "note": "Over 15 values, with a standard error of about 0.02. In 2, the form leaves a lasting rearrangement of the film. In 1, the form relaxes to another structure in HSE06.", "r²SCAN": 0.14}, {"member": "In:Ga:Zn = 1:2:1, cooled at 10 K/ps", "note": "Over 8 values, with a standard error of about 0.03. In 2, the form leaves a lasting rearrangement of the film.", "r²SCAN": 0.19}, {"member": "In:Ga:Zn = 1:4:1, cooled at 10 K/ps", "note": "Over 9 values, with a standard error of about 0.02. In 1, the form lies over another that a wider search found at its site. In 1, the form leaves a lasting rearrangement of the film. In 1, the form relaxes to another structure in HSE06.", "r²SCAN": 0.17}]}, {"quantity": "the mean over a film of the change from the perfect film in the mean initial-state shift of the O within 4 Å of the defect at charge 0, in eV", "methods_and_checks": ["Plane-wave PAW DFT in VASP 6.6.1, with the potentials In_d, Ga_d_GW, Zn, O and H, at 450 eV, in a periodic amorphous cell of about 72 metal atoms, made self-consistent at the one k-point (¼, ¼, ¼). Each run begins with a rough one in PBEsol, which in a charged cell gives a BRMIX warning, as it starts from neutral atoms. Every run is a single point at a structure that r²SCAN relaxed in our DFT code, in a cell that a learned potential had quenched. A defect's structure is a minimum from a search about one site. It needn't be the lowest there, nor its charge the stable one. The cell has one defect for about 100 O, and a uniform background cancels any charge. Its O are matched to the perfect film's by the least movement, which also names any vacant site, and a distance from the defect is from the nearest of that site and its H. r²SCAN and LAK are meta-GGAs, and HSE06 is a screened hybrid. A shift is a core electron's binding energy, as XPS sees it, less its element's mean in the perfect cell. An initial-state shift has no hole, and is that of the depth of r²SCAN's 1s level, for the metals too. A shift with the hole comes from the cost in total energy of taking an electron from one atom's O 1s, In 3d, Ga 2p or Zn 2p shell and out of the cell, while the valence electrons relax, without spin, and the atoms and the other core electrons are held. That cost less the 1s level's depth is set against its mean over eight O, or two atoms of that metal, drawn at random from the perfect cell, and the difference is added to the initial-state shift. A defect's cell is aligned with the perfect one on the levels of the half of the atoms that lie furthest from the defect. The atoms described are any hydroxyl's O, the nearest metal to any H on metal and, where electrons are trapped, the nearby metal or pair of metals whose spheres gain most s electrons in r²SCAN. Beside an H, those must also match the metals that hold the electrons in our DFT code. If that leaves no O or no metal, the most changed one is added, which is that within 4 Å whose 1s level the defect moves most, up or down. In, Ga and Zn count as bonded to O within 2.65, 2.35 and 2.5 Å, and to H within 2.45, 2.2 and 2.25, and H to O within 1.3. An initial-state shift can have the wrong sign beside a defect: in our first 450 or so defects, r²SCAN's hole added 0.4 to 1.0 eV at a hydroxyl, and took 0.3 to 1.0 eV from a metal with trapped electrons, 0.2 ± 0.1 from a hydride's metal and 0.1 ± 0.2 from an O beside a vacancy. Beside a charged defect that was alone, with no free carriers, the shifts would be roughly 0.2 eV higher for each positive charge and lower for each negative one, which can be 100% of them, and that isn't added. The few drawn atoms leave the zero of the shifts with a hole unsure by about 0.04 eV, or 8% of a shift of 0.5 eV. In five defects' cells, a cutoff of 600 eV or four k-points moved r²SCAN's shifts by at most 0.01 eV, or 2% of their mean size. Between gases, such shifts were within about 5% of those of PySCF with all electrons, though each metal had only two or three gases. No larger cell was tried, and no second code has repeated a film. Against hydroxyls' measured O 1s shifts in eight crystalline hydroxides and oxyhydroxides, r²SCAN's were 14% (0.16 eV) off on average, mostly too small, which passes our bar of 25%. LAK's and HSE06's were 12% off. In amorphous InGaZnO₄, ZnGa₂O₄ and ZnAl₂O₄, seven separations of O 1s from a metal's line, less the same in that metal's own oxide, were 92% (0.23 eV) off in r²SCAN, which misses that bar, though the sources themselves scatter by 0.1 to 0.3 eV. The shifts of metal–metal bonds in GaSe and InSe had the right sign and were 33% too small, but are too few for a test. No shift at a vacancy or a hydride was checked. Sites with no such form, which can be most of them, give no value. Two sites that lead to one form count once, and a quantity is over those that have it in all its methods. The methods share their atoms, so they can agree on a difference that is only the sample's scatter."], "members": [{"member": "In:Ga:Zn = 1:0:1, cooled at 10 K/ps", "note": "Over 7 values, with a standard error of about 0.03. In 3, the form leaves a lasting rearrangement of the film. In 1, the form relaxes to another structure in HSE06.", "r²SCAN": -0.02}, {"member": "In:Ga:Zn = 2:1:2, cooled at 10 K/ps", "note": "Over 7 values, with a standard error of about 0.03. In 3, the form leaves a lasting rearrangement of the film.", "r²SCAN": 0.02}, {"member": "In:Ga:Zn = 1:1:1, cooled at 10 K/ps", "note": "Over 15 values, with a standard error of about 0.02. In 6, the form leaves a lasting rearrangement of the film. In 1, the form relaxes to another structure in HSE06.", "r²SCAN": 0.0}, {"member": "In:Ga:Zn = 1:2:1, cooled at 10 K/ps", "note": "Over 8 values, with a standard error of about 0.02. In 3, the form leaves a lasting rearrangement of the film.", "r²SCAN": 0.01}, {"member": "In:Ga:Zn = 1:4:1, cooled at 10 K/ps", "note": "Over 8 values, with a standard error of about 0.02. In 3, the form leaves a lasting rearrangement of the film.", "r²SCAN": 0.02}]}, {"quantity": "the mean over a film of the change from the perfect film in the number of the cell's O other than a hydroxyl's with an initial-state shift of over +0.8 eV at charge +2", "methods_and_checks": ["Plane-wave PAW DFT in VASP 6.6.1, with the potentials In_d, Ga_d_GW, Zn, O and H, at 450 eV, in a periodic amorphous cell of about 72 metal atoms, made self-consistent at the one k-point (¼, ¼, ¼). Each run begins with a rough one in PBEsol, which in a charged cell gives a BRMIX warning, as it starts from neutral atoms. Every run is a single point at a structure that r²SCAN relaxed in our DFT code, in a cell that a learned potential had quenched. A defect's structure is a minimum from a search about one site. It needn't be the lowest there, nor its charge the stable one. The cell has one defect for about 100 O, and a uniform background cancels any charge. Its O are matched to the perfect film's by the least movement, which also names any vacant site, and a distance from the defect is from the nearest of that site and its H. r²SCAN and LAK are meta-GGAs, and HSE06 is a screened hybrid. A shift is a core electron's binding energy, as XPS sees it, less its element's mean in the perfect cell. An initial-state shift has no hole, and is that of the depth of r²SCAN's 1s level, for the metals too. A shift with the hole comes from the cost in total energy of taking an electron from one atom's O 1s, In 3d, Ga 2p or Zn 2p shell and out of the cell, while the valence electrons relax, without spin, and the atoms and the other core electrons are held. That cost less the 1s level's depth is set against its mean over eight O, or two atoms of that metal, drawn at random from the perfect cell, and the difference is added to the initial-state shift. A defect's cell is aligned with the perfect one on the levels of the half of the atoms that lie furthest from the defect. The atoms described are any hydroxyl's O, the nearest metal to any H on metal and, where electrons are trapped, the nearby metal or pair of metals whose spheres gain most s electrons in r²SCAN. Beside an H, those must also match the metals that hold the electrons in our DFT code. If that leaves no O or no metal, the most changed one is added, which is that within 4 Å whose 1s level the defect moves most, up or down. In, Ga and Zn count as bonded to O within 2.65, 2.35 and 2.5 Å, and to H within 2.45, 2.2 and 2.25, and H to O within 1.3. An initial-state shift can have the wrong sign beside a defect: in our first 450 or so defects, r²SCAN's hole added 0.4 to 1.0 eV at a hydroxyl, and took 0.3 to 1.0 eV from a metal with trapped electrons, 0.2 ± 0.1 from a hydride's metal and 0.1 ± 0.2 from an O beside a vacancy. Beside a charged defect that was alone, with no free carriers, the shifts would be roughly 0.2 eV higher for each positive charge and lower for each negative one, which can be 100% of them, and that isn't added. The few drawn atoms leave the zero of the shifts with a hole unsure by about 0.04 eV, or 8% of a shift of 0.5 eV. In five defects' cells, a cutoff of 600 eV or four k-points moved r²SCAN's shifts by at most 0.01 eV, or 2% of their mean size. Between gases, such shifts were within about 5% of those of PySCF with all electrons, though each metal had only two or three gases. No larger cell was tried, and no second code has repeated a film. Against hydroxyls' measured O 1s shifts in eight crystalline hydroxides and oxyhydroxides, r²SCAN's were 14% (0.16 eV) off on average, mostly too small, which passes our bar of 25%. LAK's and HSE06's were 12% off. In amorphous InGaZnO₄, ZnGa₂O₄ and ZnAl₂O₄, seven separations of O 1s from a metal's line, less the same in that metal's own oxide, were 92% (0.23 eV) off in r²SCAN, which misses that bar, though the sources themselves scatter by 0.1 to 0.3 eV. The shifts of metal–metal bonds in GaSe and InSe had the right sign and were 33% too small, but are too few for a test. No shift at a vacancy or a hydride was checked. Sites with no such form, which can be most of them, give no value. Two sites that lead to one form count once, and a quantity is over those that have it in all its methods. The methods share their atoms, so they can agree on a difference that is only the sample's scatter."], "members": [{"member": "In:Ga:Zn = 1:0:1, cooled at 10 K/ps", "note": "Over 7 values, with a standard error of about 0.30. In 1, the form relaxes to another structure in HSE06. In 1, the form leaves a lasting rearrangement of the film.", "r²SCAN": 0.43}, {"member": "In:Ga:Zn = 2:1:2, cooled at 10 K/ps", "note": "Over 7 values, with a standard error of about 0.61. In 2, the form relaxes to another structure in HSE06. In 1, the form leaves a lasting rearrangement of the film.", "r²SCAN": 0.43}, {"member": "In:Ga:Zn = 1:1:1, cooled at 10 K/ps", "note": "Over 15 values, with a standard error of about 0.50. In 2, the form leaves a lasting rearrangement of the film. In 1, the form relaxes to another structure in HSE06.", "r²SCAN": 1.33}, {"member": "In:Ga:Zn = 1:2:1, cooled at 10 K/ps", "note": "Over 8 values, with a standard error of about 0.42. In 2, the form leaves a lasting rearrangement of the film.", "r²SCAN": 1.5}, {"member": "In:Ga:Zn = 1:4:1, cooled at 10 K/ps", "note": "Over 9 values, with a standard error of about 0.65. In 1, the form lies over another that a wider search found at its site. In 1, the form leaves a lasting rearrangement of the film. In 1, the form relaxes to another structure in HSE06.", "r²SCAN": 1.67}]}, {"quantity": "the mean over a film of the change from the perfect film in the number of the cell's O with an initial-state shift of over +0.8 eV at charge 0", "methods_and_checks": ["Plane-wave PAW DFT in VASP 6.6.1, with the potentials In_d, Ga_d_GW, Zn, O and H, at 450 eV, in a periodic amorphous cell of about 72 metal atoms, made self-consistent at the one k-point (¼, ¼, ¼). Each run begins with a rough one in PBEsol, which in a charged cell gives a BRMIX warning, as it starts from neutral atoms. Every run is a single point at a structure that r²SCAN relaxed in our DFT code, in a cell that a learned potential had quenched. A defect's structure is a minimum from a search about one site. It needn't be the lowest there, nor its charge the stable one. The cell has one defect for about 100 O, and a uniform background cancels any charge. Its O are matched to the perfect film's by the least movement, which also names any vacant site, and a distance from the defect is from the nearest of that site and its H. r²SCAN and LAK are meta-GGAs, and HSE06 is a screened hybrid. A shift is a core electron's binding energy, as XPS sees it, less its element's mean in the perfect cell. An initial-state shift has no hole, and is that of the depth of r²SCAN's 1s level, for the metals too. A shift with the hole comes from the cost in total energy of taking an electron from one atom's O 1s, In 3d, Ga 2p or Zn 2p shell and out of the cell, while the valence electrons relax, without spin, and the atoms and the other core electrons are held. That cost less the 1s level's depth is set against its mean over eight O, or two atoms of that metal, drawn at random from the perfect cell, and the difference is added to the initial-state shift. A defect's cell is aligned with the perfect one on the levels of the half of the atoms that lie furthest from the defect. The atoms described are any hydroxyl's O, the nearest metal to any H on metal and, where electrons are trapped, the nearby metal or pair of metals whose spheres gain most s electrons in r²SCAN. Beside an H, those must also match the metals that hold the electrons in our DFT code. If that leaves no O or no metal, the most changed one is added, which is that within 4 Å whose 1s level the defect moves most, up or down. In, Ga and Zn count as bonded to O within 2.65, 2.35 and 2.5 Å, and to H within 2.45, 2.2 and 2.25, and H to O within 1.3. An initial-state shift can have the wrong sign beside a defect: in our first 450 or so defects, r²SCAN's hole added 0.4 to 1.0 eV at a hydroxyl, and took 0.3 to 1.0 eV from a metal with trapped electrons, 0.2 ± 0.1 from a hydride's metal and 0.1 ± 0.2 from an O beside a vacancy. Beside a charged defect that was alone, with no free carriers, the shifts would be roughly 0.2 eV higher for each positive charge and lower for each negative one, which can be 100% of them, and that isn't added. The few drawn atoms leave the zero of the shifts with a hole unsure by about 0.04 eV, or 8% of a shift of 0.5 eV. In five defects' cells, a cutoff of 600 eV or four k-points moved r²SCAN's shifts by at most 0.01 eV, or 2% of their mean size. Between gases, such shifts were within about 5% of those of PySCF with all electrons, though each metal had only two or three gases. No larger cell was tried, and no second code has repeated a film. Against hydroxyls' measured O 1s shifts in eight crystalline hydroxides and oxyhydroxides, r²SCAN's were 14% (0.16 eV) off on average, mostly too small, which passes our bar of 25%. LAK's and HSE06's were 12% off. In amorphous InGaZnO₄, ZnGa₂O₄ and ZnAl₂O₄, seven separations of O 1s from a metal's line, less the same in that metal's own oxide, were 92% (0.23 eV) off in r²SCAN, which misses that bar, though the sources themselves scatter by 0.1 to 0.3 eV. The shifts of metal–metal bonds in GaSe and InSe had the right sign and were 33% too small, but are too few for a test. No shift at a vacancy or a hydride was checked. Sites with no such form, which can be most of them, give no value. Two sites that lead to one form count once, and a quantity is over those that have it in all its methods. The methods share their atoms, so they can agree on a difference that is only the sample's scatter."], "members": [{"member": "In:Ga:Zn = 1:0:1, cooled at 10 K/ps", "note": "Over 7 values, with a standard error of about 0.14. In 3, the form leaves a lasting rearrangement of the film. In 1, the form relaxes to another structure in HSE06.", "r²SCAN": -0.14}, {"member": "In:Ga:Zn = 2:1:2, cooled at 10 K/ps", "note": "Over 7 values, with a standard error of about 0.51. In 3, the form leaves a lasting rearrangement of the film.", "r²SCAN": -0.14}, {"member": "In:Ga:Zn = 1:1:1, cooled at 10 K/ps", "note": "Over 15 values, with a standard error of about 0.19. In 6, the form leaves a lasting rearrangement of the film. In 1, the form relaxes to another structure in HSE06.", "r²SCAN": 0.33}, {"member": "In:Ga:Zn = 1:2:1, cooled at 10 K/ps", "note": "Over 8 values, with a standard error of about 0.38. In 3, the form leaves a lasting rearrangement of the film.", "r²SCAN": 0.0}, {"member": "In:Ga:Zn = 1:4:1, cooled at 10 K/ps", "note": "Over 8 values, with a standard error of about 0.12. In 3, the form leaves a lasting rearrangement of the film.", "r²SCAN": 0.12}]}, {"quantity": "the mean over a film of the Ga 2p shift of the nearest metal to an H on metal at charge +2, with the hole, in eV", "methods_and_checks": ["Plane-wave PAW DFT in VASP 6.6.1, with the potentials In_d, Ga_d_GW, Zn, O and H, at 450 eV, in a periodic amorphous cell of about 72 metal atoms, made self-consistent at the one k-point (¼, ¼, ¼). Each run begins with a rough one in PBEsol, which in a charged cell gives a BRMIX warning, as it starts from neutral atoms. Every run is a single point at a structure that r²SCAN relaxed in our DFT code, in a cell that a learned potential had quenched. A defect's structure is a minimum from a search about one site. It needn't be the lowest there, nor its charge the stable one. The cell has one defect for about 100 O, and a uniform background cancels any charge. Its O are matched to the perfect film's by the least movement, which also names any vacant site, and a distance from the defect is from the nearest of that site and its H. r²SCAN and LAK are meta-GGAs, and HSE06 is a screened hybrid. A shift is a core electron's binding energy, as XPS sees it, less its element's mean in the perfect cell. An initial-state shift has no hole, and is that of the depth of r²SCAN's 1s level, for the metals too. A shift with the hole comes from the cost in total energy of taking an electron from one atom's O 1s, In 3d, Ga 2p or Zn 2p shell and out of the cell, while the valence electrons relax, without spin, and the atoms and the other core electrons are held. That cost less the 1s level's depth is set against its mean over eight O, or two atoms of that metal, drawn at random from the perfect cell, and the difference is added to the initial-state shift. A defect's cell is aligned with the perfect one on the levels of the half of the atoms that lie furthest from the defect. The atoms described are any hydroxyl's O, the nearest metal to any H on metal and, where electrons are trapped, the nearby metal or pair of metals whose spheres gain most s electrons in r²SCAN. Beside an H, those must also match the metals that hold the electrons in our DFT code. If that leaves no O or no metal, the most changed one is added, which is that within 4 Å whose 1s level the defect moves most, up or down. In, Ga and Zn count as bonded to O within 2.65, 2.35 and 2.5 Å, and to H within 2.45, 2.2 and 2.25, and H to O within 1.3. An initial-state shift can have the wrong sign beside a defect: in our first 450 or so defects, r²SCAN's hole added 0.4 to 1.0 eV at a hydroxyl, and took 0.3 to 1.0 eV from a metal with trapped electrons, 0.2 ± 0.1 from a hydride's metal and 0.1 ± 0.2 from an O beside a vacancy. Beside a charged defect that was alone, with no free carriers, the shifts would be roughly 0.2 eV higher for each positive charge and lower for each negative one, which can be 100% of them, and that isn't added. The few drawn atoms leave the zero of the shifts with a hole unsure by about 0.04 eV, or 8% of a shift of 0.5 eV. In five defects' cells, a cutoff of 600 eV or four k-points moved r²SCAN's shifts by at most 0.01 eV, or 2% of their mean size. Between gases, such shifts were within about 5% of those of PySCF with all electrons, though each metal had only two or three gases. No larger cell was tried, and no second code has repeated a film. Against hydroxyls' measured O 1s shifts in eight crystalline hydroxides and oxyhydroxides, r²SCAN's were 14% (0.16 eV) off on average, mostly too small, which passes our bar of 25%. LAK's and HSE06's were 12% off. In amorphous InGaZnO₄, ZnGa₂O₄ and ZnAl₂O₄, seven separations of O 1s from a metal's line, less the same in that metal's own oxide, were 92% (0.23 eV) off in r²SCAN, which misses that bar, though the sources themselves scatter by 0.1 to 0.3 eV. The shifts of metal–metal bonds in GaSe and InSe had the right sign and were 33% too small, but are too few for a test. No shift at a vacancy or a hydride was checked. Sites with no such form, which can be most of them, give no value. Two sites that lead to one form count once, and a quantity is over those that have it in all its methods. The methods share their atoms, so they can agree on a difference that is only the sample's scatter."], "members": [{"member": "In:Ga:Zn = 1:1:1, cooled at 10 K/ps", "note": "Over 6 values, with a standard error of about 0.09. In 1, the form leaves a lasting rearrangement of the film.", "r²SCAN": 0.35, "LAK": 0.36, "HSE06": 0.36}, {"member": "In:Ga:Zn = 1:2:1, cooled at 10 K/ps", "note": "Over 4 values, with a standard error of about 0.09. In 1, the form leaves a lasting rearrangement of the film.", "r²SCAN": 0.04, "LAK": 0.03, "HSE06": 0.03}, {"member": "In:Ga:Zn = 1:4:1, cooled at 10 K/ps", "note": "Over 7 values, with a standard error of about 0.11. In 1, the form lies over another that a wider search found at its site. In 1, the form leaves a lasting rearrangement of the film.", "r²SCAN": 0.1, "LAK": 0.11, "HSE06": 0.1}], "agreement": {"margin": 0.15, "all methods": {"on_each_member's_sign": {"agree": 1, "disagree": 0, "too_close_to_tell": 2}, "on_each_pair's_order": {"agree": 2, "disagree": 0, "too_close_to_tell": 1}}, "LAK against r²SCAN": {"on_each_member's_sign": {"agree": 1, "disagree": 0, "too_close_to_tell": 2}, "on_each_pair's_order": {"agree": 2, "disagree": 0, "too_close_to_tell": 1}, "mean_difference": 0.00333, "mean_absolute_difference_as_percent_of_the_mean_size": 6.1, "mean_absolute_difference_in_changes_between_members_as_percent_of_their_mean_size": 6.5}, "HSE06 against r²SCAN": {"on_each_member's_sign": {"agree": 1, "disagree": 0, "too_close_to_tell": 2}, "on_each_pair's_order": {"agree": 2, "disagree": 0, "too_close_to_tell": 1}, "mean_difference": 0.0, "mean_absolute_difference_as_percent_of_the_mean_size": 4.1, "mean_absolute_difference_in_changes_between_members_as_percent_of_their_mean_size": 6.5}}}, {"quantity": "the mean over a film of the Ga 2p shift of the nearest metal to an H on metal at charge 0, with the hole, in eV", "methods_and_checks": ["Plane-wave PAW DFT in VASP 6.6.1, with the potentials In_d, Ga_d_GW, Zn, O and H, at 450 eV, in a periodic amorphous cell of about 72 metal atoms, made self-consistent at the one k-point (¼, ¼, ¼). Each run begins with a rough one in PBEsol, which in a charged cell gives a BRMIX warning, as it starts from neutral atoms. Every run is a single point at a structure that r²SCAN relaxed in our DFT code, in a cell that a learned potential had quenched. A defect's structure is a minimum from a search about one site. It needn't be the lowest there, nor its charge the stable one. The cell has one defect for about 100 O, and a uniform background cancels any charge. Its O are matched to the perfect film's by the least movement, which also names any vacant site, and a distance from the defect is from the nearest of that site and its H. r²SCAN and LAK are meta-GGAs, and HSE06 is a screened hybrid. A shift is a core electron's binding energy, as XPS sees it, less its element's mean in the perfect cell. An initial-state shift has no hole, and is that of the depth of r²SCAN's 1s level, for the metals too. A shift with the hole comes from the cost in total energy of taking an electron from one atom's O 1s, In 3d, Ga 2p or Zn 2p shell and out of the cell, while the valence electrons relax, without spin, and the atoms and the other core electrons are held. That cost less the 1s level's depth is set against its mean over eight O, or two atoms of that metal, drawn at random from the perfect cell, and the difference is added to the initial-state shift. A defect's cell is aligned with the perfect one on the levels of the half of the atoms that lie furthest from the defect. The atoms described are any hydroxyl's O, the nearest metal to any H on metal and, where electrons are trapped, the nearby metal or pair of metals whose spheres gain most s electrons in r²SCAN. Beside an H, those must also match the metals that hold the electrons in our DFT code. If that leaves no O or no metal, the most changed one is added, which is that within 4 Å whose 1s level the defect moves most, up or down. In, Ga and Zn count as bonded to O within 2.65, 2.35 and 2.5 Å, and to H within 2.45, 2.2 and 2.25, and H to O within 1.3. An initial-state shift can have the wrong sign beside a defect: in our first 450 or so defects, r²SCAN's hole added 0.4 to 1.0 eV at a hydroxyl, and took 0.3 to 1.0 eV from a metal with trapped electrons, 0.2 ± 0.1 from a hydride's metal and 0.1 ± 0.2 from an O beside a vacancy. Beside a charged defect that was alone, with no free carriers, the shifts would be roughly 0.2 eV higher for each positive charge and lower for each negative one, which can be 100% of them, and that isn't added. The few drawn atoms leave the zero of the shifts with a hole unsure by about 0.04 eV, or 8% of a shift of 0.5 eV. In five defects' cells, a cutoff of 600 eV or four k-points moved r²SCAN's shifts by at most 0.01 eV, or 2% of their mean size. Between gases, such shifts were within about 5% of those of PySCF with all electrons, though each metal had only two or three gases. No larger cell was tried, and no second code has repeated a film. Against hydroxyls' measured O 1s shifts in eight crystalline hydroxides and oxyhydroxides, r²SCAN's were 14% (0.16 eV) off on average, mostly too small, which passes our bar of 25%. LAK's and HSE06's were 12% off. In amorphous InGaZnO₄, ZnGa₂O₄ and ZnAl₂O₄, seven separations of O 1s from a metal's line, less the same in that metal's own oxide, were 92% (0.23 eV) off in r²SCAN, which misses that bar, though the sources themselves scatter by 0.1 to 0.3 eV. The shifts of metal–metal bonds in GaSe and InSe had the right sign and were 33% too small, but are too few for a test. No shift at a vacancy or a hydride was checked. Sites with no such form, which can be most of them, give no value. Two sites that lead to one form count once, and a quantity is over those that have it in all its methods. The methods share their atoms, so they can agree on a difference that is only the sample's scatter."], "members": [{"member": "In:Ga:Zn = 1:1:1, cooled at 10 K/ps", "note": "Over 7 values, with a standard error of about 0.08. In 3, the form leaves a lasting rearrangement of the film.", "r²SCAN": 0.08, "LAK": 0.08, "HSE06": 0.08}, {"member": "In:Ga:Zn = 1:2:1, cooled at 10 K/ps", "note": "Over 9 values, with a standard error of about 0.08. In 3, the form leaves a lasting rearrangement of the film.", "r²SCAN": -0.07, "LAK": -0.08, "HSE06": -0.08}, {"member": "In:Ga:Zn = 1:4:1, cooled at 10 K/ps", "note": "Over 11 values, with a standard error of about 0.06. In 4, the form leaves a lasting rearrangement of the film.", "r²SCAN": -0.14, "LAK": -0.14, "HSE06": -0.16}], "agreement": {"margin": 0.12, "all methods": {"on_each_member's_sign": {"agree": 1, "disagree": 0, "too_close_to_tell": 2}, "on_each_pair's_order": {"agree": 2, "disagree": 0, "too_close_to_tell": 1}}, "LAK against r²SCAN": {"on_each_member's_sign": {"agree": 1, "disagree": 0, "too_close_to_tell": 2}, "on_each_pair's_order": {"agree": 2, "disagree": 0, "too_close_to_tell": 1}, "mean_difference": -0.00333, "mean_absolute_difference_as_percent_of_the_mean_size": null, "mean_absolute_difference_in_changes_between_members_as_percent_of_their_mean_size": 4.5}, "HSE06 against r²SCAN": {"on_each_member's_sign": {"agree": 1, "disagree": 0, "too_close_to_tell": 2}, "on_each_pair's_order": {"agree": 2, "disagree": 0, "too_close_to_tell": 1}, "mean_difference": -0.01, "mean_absolute_difference_as_percent_of_the_mean_size": null, "mean_absolute_difference_in_changes_between_members_as_percent_of_their_mean_size": 9.1}}}]}